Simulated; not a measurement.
{"property": "capture of carriers at a defect's level", "host": "β-Ga₂O₃", "formula": "Ga2O3", "space_group": "C2/m", "defect": "Be on a site of Ga next to Li on a site of Ga", "symbol": "Be_Ga–Li_Ga", "level": "(-2/-3)", "lies_on": "site 1 of Ga's 2 kinds (4 O at a mean 1.84 Å in the crystal) and site 2 of Ga's 2 kinds (6 O at a mean 2.00 Å in the crystal)", "series": ["Capture at the levels of Be_Ga–Li_Ga in β-Ga₂O₃", "Capture at the (-2/-3) level of Be_Ga in β-Ga₂O₃, alone and with a neighbouring defect", "Capture at the (-2/-3) level of Li_Ga in β-Ga₂O₃, alone and with a neighbouring defect"], "method": "Every value is calculated by DFT, and not measured, in our plane-wave PAW DFT code. Each is under its method's name: the screened hybrid HSE06; DD-r²SCAN, which is r²SCAN with a share of 1/ε∞ = 0.265 of unscreened exact exchange; the middle-range hybrid HISS; or plain r²SCAN, whose gap is too narrow. The cell has 170 sites, on r²SCAN's lattice, with one mean-value k-point and smooth cutoffs centred on 510 eV (HSE06 and HISS) and 540 eV (DD-r²SCAN and r²SCAN). Each charge's start came from a search of many sites, shapes and spins in r²SCAN and HSE06, on an earlier build. HSE06 relaxed those starts. To find two states that a downhill path joins, one charge's structure is then given the other charge and relaxed. Each method relaxed both states at those spins, and followed each along the line through the minima, with closed shells kept unpolarised. Lower electronic states were searched for at both minima's structures, and not at the other points. The points take a looser SCF tolerance than the default, which moved a test's energy by under 0.2 meV. Where the carrier leaves its orbital on the defect, the difference of the two curves is extended as a straight line. Levels have Kumagai and Oba's correction (Phys. Rev. B 89, 195205), and count from that method's own band edges. The ions beyond the cell are added, as a second vibration that a point charge displaces, to the relaxation energies, Huang–Rhys factors, light, barriers and cross-sections. Cross-sections follow Alkauskas, Yan and Van de Walle (Phys. Rev. B 90, 075202), on each method's anharmonic curves. All take HSE06's electron–phonon coupling with the bands within 26 meV of the edge, uncorrected for the cell's charge, and a point charge's Sommerfeld factor at HSE06's harmonic mean mass. That analysis is by our own code. There is no spin–orbit coupling, dispersion term, vibrational entropy or narrowing of the gap by vibrations.", "lab_check": {"result": "This kind missed most of the marks that were set before it was compared with measurements. Only its levels passed. The figures are HSE06's, mostly for Si, Ge and GaN, and no gate oxide or silicon nitride was checked.", "levels": "Passed in HSE06 and DD-r²SCAN, and missed in the other two. 55 of 57 were found, and missed by 0.13 eV on average (10% of the gap), and by up to 0.67. DD-r²SCAN's missed by 0.13, HISS's by 0.18 and r²SCAN's by 0.28. Differences within a host missed by 0.14 eV, which is 90% of their mean size, though those over 0.2 eV had the right sign in 93% of pairs. The only three in oxides (Ga₂O₃ and ZnO) were all about 0.4 eV too shallow (34 to 71% of their depth). HSE06's gaps of GaN and AlN are 8% too narrow, and the other hybrids' 5 to 16% too wide. Oxides' gaps may be further off.", "relaxation_energies": "Missed. 20 were too large by 0.17 eV on average (53% of the measured mean), as an offset and not a factor, and the other hybrids' were larger still. In GaN about 0.07 eV of that comes from how the measured ones are defined. Changes within a host were good to 28%, and those over 0.1 eV had the right sign in 96% of pairs. Ten phonon energies were 37% too low, largely as they leave out the ions beyond the cell.", "light": "Missed. All 16 energies were too low, by 0.45 eV on average (17%; DD-r²SCAN's missed by 12% and HISS's by 11%) and by up to 1.3 in ZnO, though changes over 0.2 eV within a host all had the right sign. Ten widths in GaN were within 11% on average, but their order was unreliable.", "cross_sections": "Missed badly. 30 of 44 got a value. The 16 that release under three times their relaxation energy were off by a median factor of 10, and by up to 10⁵. The other 14 were off by a median factor of about 6,000, and by up to 10¹⁰ or more, nearly all too low, as were all 7 at attractive centres.", "barriers": "Missed. The cross-sections' own had a value for only 11, which missed by 0.02 eV on average, or as much as their size. Of the 16 classical barriers on the curves, 8 were under 0.1 eV, and the rest were 0.12 to 2.3 eV. So a high barrier or a small cross-section here doesn't show that the real capture is slow."}, "known_error": "A random sample, of 69 levels of 25 defects, was repeated in HSE06 in a cell about twice as large, at one k-point. In gaps over 2 eV the levels moved by 0.3% of the gap on average, the relaxation energies by 1.5% of their mean and the barriers by 5% of theirs. In narrower gaps those were 1.3%, 7% and 27%, the last mostly in a few cases. Cross-sections typically moved under twofold, but at worst by over 10⁵ (in Ge). By the later, fuller set of those repeats, about one in nine distances between the minima, and one in seven Huang–Rhys factors, moved by 10% or more. Searching 26 crossings in all coordinates changed their barriers by about 20% of their mean, and lowered 5 by over 0.1 eV. In a small cell, VASP's HSE06 repeated 172 sums of the two relaxation energies to 0.3% of their mean in the wider gaps, and to 0.5% in the narrower. In one more it ended in another electronic state, and was 55% higher. A barrier that rests on an extended curve is rough. Searching 61 defects again, with three times the random moves, found a lower state at 7 of their 183 stable charges (4%).", "definitions": "Q is the mass-weighted distance along the straight line from the higher charge's minimum (x = 0) to the lower's (x = 1). A charge's relaxation energy is its energy at the other's structure above its own minimum. Its phonon energy is from the cell's curvature along Q about that minimum, and its Huang–Rhys factor counts the phonons in its relaxation. A barrier on the curves is the least classical energy at which the two states meet, with the carrier at its band's edge. Tunnelling or a crossing off the line can make a real activation energy far lower, and a repulsive centre's field adds to it. Marcus's is (released − λ)²/4λ, for the mean relaxation energy λ, where the two are within twofold. A capture is inverted if it releases more than the final charge's relaxation energy. Light's energies are vertical ones, between the level and that band's edge. They're given where they lie in the gap and both charges keep the carrier on the defect, and don't show that it glows. A width is at half height, for a Gaussian. It takes one vibration along the line for all those in the cell, and so is narrower than they would give wherever soft and stiff ones both take part. A cross-section is for direct capture by many phonons alone, into one final structure, and is the coefficient over √(3kT/m), with the density-of-states mass. It leaves out capture through excited or hydrogen-like states, other vibrations, Auger capture and light, so a real one can be far larger. The carrier is taken to be in its band, though many oxides trap holes by themselves. A host's atom between the sites, with an empty site beside it, has sometimes just swung aside by about 1 Å, with its bonds whole. A small v is a vacancy.", "notes_with_values_in_HSE06_unless_they_name_another_method": ["In this host HSE06 traps a hole with no defect, about 0.24 eV from its band's edge. So a defect binds one only by as much as its level is deeper than that.", "Some of these results are doubtful; see the notes after them."], "band_gap_eV": {"HSE06": 4.21, "DD-r²SCAN": 5.54, "HISS": 5.39, "r²SCAN": 3.02}, "level_above_valence_band_eV": {"HSE06": 2.29, "DD-r²SCAN": 3.11, "HISS": 2.93, "r²SCAN": 1.52}, "distance_between_the_minima_u½Å": {"HSE06": 2.07, "DD-r²SCAN": 2.54, "HISS": 2.54, "r²SCAN": 1.8}, "longest_move_of_an_atom_Å": {"HSE06": 0.23, "DD-r²SCAN": 0.38, "HISS": 0.37, "r²SCAN": 0.18}, "part_of_each_relaxation_energy_from_ions_beyond_the_cell_eV": 0.3, "states": [{"charge": -2, "net_spin_μB": 1, "structure_in_HSE06": "One Be lies on a 4-fold site of Ga, with 4 O at 1.62 to 1.74 Å. One Li lies on a 6-fold site of Ga, with 6 O at 1.98 to 2.29 Å. Those two atoms are 3.54 Å apart.", "relaxation_energy_eV": {"HSE06": 1.17, "DD-r²SCAN": 1.44, "HISS": 1.52, "r²SCAN": 0.75}, "phonon_energy_meV": {"HSE06": 44, "DD-r²SCAN": 44, "HISS": 45, "r²SCAN": 40}, "Huang_Rhys_factor": {"HSE06": 24.0, "DD-r²SCAN": 30.0, "HISS": 31.0, "r²SCAN": 15.0}}, {"charge": -3, "net_spin_μB": 0, "structure_in_HSE06": "One Be lies on a 4-fold site of Ga, with 4 O at 1.55 to 1.99 Å. One Li lies on a 6-fold site of Ga, with 6 O at 1.99 to 2.32 Å. Those two atoms are 3.14 Å apart.", "relaxation_energy_eV": {"HSE06": 1.33, "DD-r²SCAN": 1.46, "HISS": 1.5, "r²SCAN": 1.11}, "phonon_energy_meV": {"HSE06": 47, "DD-r²SCAN": 41, "HISS": 41, "r²SCAN": 47}, "Huang_Rhys_factor": {"HSE06": 26.0, "DD-r²SCAN": 32.0, "HISS": 33.0, "r²SCAN": 21.0}}], "electron_capture": {"reaction": "Be_Ga–Li_Ga(-2) + e⁻ → Be_Ga–Li_Ga(-3)", "centre": "repulsive", "energy_released_eV": {"HSE06": 1.91, "DD-r²SCAN": 2.43, "HISS": 2.46, "r²SCAN": 1.51}, "barrier_on_the_curves_eV": {"HSE06": 0.06, "r²SCAN": 0.03}, "Marcus's_barrier_eV": {"HSE06": 0.09, "DD-r²SCAN": 0.17, "HISS": 0.15, "r²SCAN": 0.09}, "emitted_light_eV": {"HSE06": 0.58, "DD-r²SCAN": 0.98, "HISS": 0.96, "r²SCAN": 0.4}, "its_width_at_0_K_eV": {"DD-r²SCAN": 0.6, "HISS": 0.61}, "absorbed_light_that_frees_the_carrier_eV": {"HSE06": 3.09, "DD-r²SCAN": 3.88, "HISS": 3.98, "r²SCAN": 2.26}, "doubts_on_the_cross_section": "The coupling along the line is very weak, as it is where symmetry forbids it, so other vibrations, or a band just past the edge, may carry the capture.", "direct_multiphonon_cross_section_at_300_K_cm²": {"HSE06": 3.5e-22, "DD-r²SCAN": 1.9e-23, "HISS": 2.5e-23, "r²SCAN": 6.1e-22}, "its_range_among_the_hybrids_in_decades": 1.3, "in_HSE06": {"coupling_eV_per_u½Å": 0.0005, "coupling_taken_at": "Be_Ga–Li_Ga(-3)", "Sommerfeld_factor_at_300_K": 0.0013, "coefficient_at_300_K_cm³_per_s": 7.9e-15, "cross_section_cm²": {"150 K": 3.4e-23, "450 K": 1.1e-21}, "its_activation_energy_near_300_K_eV": 0.08}}, "hole_capture": {"reaction": "Be_Ga–Li_Ga(-3) + h⁺ → Be_Ga–Li_Ga(-2)", "centre": "attractive", "energy_released_eV": {"HSE06": 2.29, "DD-r²SCAN": 3.11, "HISS": 2.93, "r²SCAN": 1.52}, "barrier_rests_on_an_extended_curve_in": "HSE06, DD-r²SCAN, HISS and r²SCAN", "Marcus's_barrier_eV": {"HSE06": 0.22, "DD-r²SCAN": 0.47, "HISS": 0.33, "r²SCAN": 0.09}, "emitted_light_eV": {"HSE06": 1.12, "DD-r²SCAN": 1.67, "HISS": 1.41, "r²SCAN": 0.76}, "its_width_at_0_K_eV": {"HSE06": 0.51, "DD-r²SCAN": 0.57, "HISS": 0.6, "r²SCAN": 0.42}, "absorbed_light_that_frees_the_carrier_eV": {"HSE06": 3.63, "DD-r²SCAN": 4.57, "HISS": 4.43, "r²SCAN": 2.62}, "doubts_on_the_cross_section": "An attractive centre often captures much faster through its hydrogen-like states. A value over 1.1e-14 cm² passes what s-wave scattering allows at 300 K, so it only shows that the capture is very fast.", "direct_multiphonon_cross_section_at_300_K_cm²": {"HSE06": 1.2e-15, "DD-r²SCAN": 5.9e-18, "HISS": 4.1e-16, "r²SCAN": 1.2e-14}, "its_range_among_the_hybrids_in_decades": 2.3, "in_HSE06": {"coupling_eV_per_u½Å": 0.045, "coupling_taken_at": "Be_Ga–Li_Ga(-2)", "Sommerfeld_factor_at_300_K": 84.0, "coefficient_at_300_K_cm³_per_s": 7.4e-09, "cross_section_cm²": {"150 K": 9.3e-16, "450 K": 2.6e-15}, "its_activation_energy_near_300_K_eV": 0.04}}, "agreement_between_methods": {"the_level_lies": {"in the gap's upper half": "HSE06, DD-r²SCAN, HISS and r²SCAN"}, "the_lower_barrier_on_the_curves_is": {"the electron's": "HSE06, DD-r²SCAN, HISS and r²SCAN"}, "the_electron's_capture_is": {"inverted": "HSE06, DD-r²SCAN, HISS and r²SCAN"}, "the_hole's_capture_is": {"inverted": "HSE06, DD-r²SCAN, HISS and r²SCAN"}, "range_of_λ_among_the_hybrids_as_percent_of_its_mean": 18}, "atoms_in_HSE06": {"orbital_that_takes_the_carrier": "By Löwdin's projections at x = 0.5 and one k-point, which can make like atoms differ, it has 75% on O3 (mostly p) and 6% on O10 (mostly p), and 1% on the half of the atoms that is furthest from the defect.", "bonds_and_near_distances_that_change_most_Å_from_-2_to_-3": ["O3–Li1 2.267 → 1.987", "O4–Be1 1.741 → 1.990", "O7–Li1 2.020 → 2.215", "O3–Be1 1.690 → 1.545", "Ga1–O3 1.885 → 1.769", "O4–Ga2 2.084 → 2.021"], "columns": "atom | place at x = 0, in Å from the defect's middle | move to x = 1, in Å | moments at x = 0 and 1, in μB | Bader charges likewise", "nearest_atoms": ["Be1 | -1.55 -0.80 -0.28 | 0.18 0.12 -0.07 | 0.01 0.00 | 1.76 1.76", "Li1 | 1.55 0.80 0.28 | -0.21 -0.01 -0.03 | 0.00 0.00 | 0.90 0.90", "O1 | -0.60 -2.08 -0.01 | 0.04 0.01 -0.02 | 0.00 0.00 | -1.45 -1.44", "O2 | -1.91 -0.70 -1.90 | -0.01 -0.02 -0.04 | 0.04 0.00 | -1.44 -1.45", "O3 | -0.69 0.63 -0.03 | 0.07 0.00 -0.02 | 0.81 0.00 | -0.86 -1.50", "O4 | -2.78 -0.72 0.94 | -0.04 0.00 0.06 | 0.01 0.00 | -1.44 -1.40", "O5 | 1.90 -0.78 -0.86 | 0.05 -0.01 -0.01 | 0.01 0.00 | -1.36 -1.36", "O6 | 1.83 2.40 -0.85 | 0.04 0.01 -0.01 | 0.00 0.00 | -1.37 -1.36", "O7 | 3.38 0.83 1.13 | -0.02 0.00 0.01 | 0.00 0.00 | -1.36 -1.35", "O8 | 1.26 -0.82 1.80 | 0.00 -0.02 0.02 | 0.00 0.00 | -1.35 -1.35", "O9 | 1.27 2.48 1.81 | -0.01 0.01 0.01 | 0.00 0.00 | -1.35 -1.35", "Ga1 | -1.53 2.30 -0.28 | 0.09 -0.11 0.02 | 0.01 0.00 | 1.97 1.95", "O10 | -1.03 0.83 2.62 | -0.04 0.00 0.17 | 0.06 0.00 | -1.32 -1.34", "Ga2 | -2.97 0.79 2.37 | 0.01 -0.01 -0.01 | 0.00 0.00 | 2.04 2.04"]}, "curves_in_HSE06": {"columns": "x | Q in u½Å | the cell's energy in eV above its own minimum, of Be_Ga–Li_Ga(-2) | of Be_Ga–Li_Ga(-3). Brackets mark a point that the curve leaves out, as one charge's electrons are changing their state there or before it, and a dash one that wasn't obtained.", "points": ["-1.51 | -3.13 | 2.628 | 6.299", "-1.14 | -2.36 | 1.420 | 4.590", "-0.76 | -1.59 | 0.615 | 3.148", "-0.38 | -0.79 | 0.149 | 1.952", "0.00 | 0.00 | 0.000 | 1.036", "0.25 | 0.52 | 0.060 | 0.591", "0.50 | 1.04 | 0.235 | 0.267", "0.75 | 1.55 | 0.515 | 0.068", "1.00 | 2.07 | 0.874 | 0.000", "1.36 | 2.82 | (1.412) | 0.151", "1.71 | 3.55 | – | 0.618", "2.05 | 4.26 | – | 1.423", "2.39 | 4.96 | – | 2.630"]}, "host_crystal": {"primitive_cell_Å": ["0.0000 3.0398 0.0000", "-1.3888 0.0000 5.6410", "6.1283 -1.5199 0.0022"], "supercell_matrix": [[-2, -2, -1], [-4, 1, 0], [1, -1, -2]], "nearest_image_Å": 12.6, "means_over_directions_in_r²SCAN": {"optical_permittivity": 3.78, "static_permittivity": 11.0, "mean_longitudinal_optical_phonon_meV": 80}, "masses_of_one_band_and_valley_in_HSE06": {"electron": {"density_of_states": 0.27, "harmonic_mean": 0.27}, "hole": {"density_of_states": 3.7, "harmonic_mean": 3.6}}}, "notes_on_the_results": {"notes_with_values_in_HSE06_unless_they_name_another_method": ["In the search for starts this pair at -3 lay above its separated parts at every Fermi level, so there it isn't bound, and would last only while they can't move."]}, "run_times": ["HSE06 relaxation and search for lower electronic states in our DFT code, 3 runs (170 atoms): 26 to 32 s each on one H100.", "HSE06 in our DFT code: both charges' relaxations, the points of both curves, and the searches for lower electronic states (170 atoms): 190 s on one H100.", "HSE06 relaxation of the perfect supercell, and band edges in the primitive cell, in our DFT code (170 atoms): 19 s on one H200.", "HSE06 electron–phonon couplings with the band edges in our DFT code (170 atoms): 170 s on one H100.", "DD-r²SCAN in our DFT code: both charges' relaxations, the points of both curves, and the searches for lower electronic states (170 atoms): 306 s on one H100.", "DD-r²SCAN relaxation of the perfect supercell, and band edges in the primitive cell, in our DFT code (170 atoms): 17 s on one H200.", "HISS in our DFT code: both charges' relaxations, the points of both curves, and the searches for lower electronic states (170 atoms): 293 s on one H100.", "HISS relaxation of the perfect supercell, and band edges in the primitive cell, in our DFT code (170 atoms): 51 s on one H200.", "r²SCAN in our DFT code: both charges' relaxations, the points of both curves, and the searches for lower electronic states (170 atoms): 934 s on 32 vCPUs (Intel Xeon 6975P-C).", "r²SCAN relaxation of the perfect supercell, and band edges in the primitive cell, in our DFT code (170 atoms): 20 s on 32 vCPUs (AMD EPYC)."]}